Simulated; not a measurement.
{"formula": "B2O3", "space_group": "P3_121", "property": "spin–orbit splittings at the band edges", "method": {"name": "r²SCAN with spin–orbit coupling", "program": "dft", "known_error": "In our tests on 11 semiconductors with no atom heavier than tellurium, r²SCAN's split-off energies were typically 5% under the measured ones (in Carrier and Wei, arXiv:cond-mat/0403409), while its gaps are usually too narrow, and its spin splittings have had only one test against measurement (Sakano et al., arXiv:1205.3005)."}, "notes": ["The bands, and so the gap, were made self-consistent with spin–orbit coupling, with no atom moved.", "Coordinates of k are in the reciprocal axes of the conventional cell.", "The remaining notes are on the crystal's structure and ground state.", "The gap in r²SCAN is typically 20 to 30% too narrow, by our tests."], "values": {"r²SCAN_gap_without_the_coupling_eV": 7.35, "r²SCAN_gap_with_the_coupling_eV": 7.35, "valence_top_at": "near k = (0.11, 0.33, 0.43)", "conduction_bottom_at": "A", "valence_spin_splitting_meV": 7, "conduction_spin_splitting_meV": 0}, "measured": ["Measured: band gap 9.0 eV (α, hexagonal)."], "structure": {"cell": {"a": 4.344, "c": 8.388}, "sites": [["B", "6c", 0.1675, 0.3973, 0.8914], ["O", "3a", 0.8403, 0, "1/3"], ["O", "6c", 0.1441, 0.5458, 0.4621]], "relaxed_in": "r²SCAN", "starting_structure": "a measured one from the Crystallography Open Database"}, "ground_state": {"method": "r²SCAN", "program": "dft", "energy_above_hull_meV_per_atom": 0, "magnetic_order": "none"}, "notes_on_the_results": {"notes": ["Without the coupling, neither edge is a threefold level that lies clear of the other bands, so no split-off energy is given.", "Spins at the valence edge: the band's two branches lie 7.0 meV apart. The edge is a valley away from the k-points at which time reversal makes them meet, so it has no Rashba coefficient. Of such points the band comes nearest to the edge at L, 52 meV lower, near which its branches part by 2αk, with α of 0.15 eV Å roughly along [3 2 −1] and next to nothing across it.", "Spins at the conduction edge: the band's two branches lie within 1 meV of each other. At A the level is fourfold, or nearly, so no one Rashba coefficient describes it."]}, "run_times": {"this_property": ["r²SCAN+SOC single point with band energies (15 atoms, 81 k-points, with a search for the band edges): 72 s on 16 vCPUs (Intel Xeon)."]}}